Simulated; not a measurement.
{"formula": "CsUOsO6", "space_group": "Imma", "property": "refractive index and optical absorption", "method": {"name": "r²SCAN by independent particles, moved to HSE06's gap, without excitons, local fields, phonons or spin–orbit coupling", "program": "dft", "known_error": "We have no test on magnets, and in our tests on 54 other crystals with direct gaps over 1.2 eV, it missed the refractive index measured below the gap by 3% on average."}, "notes": ["Spin–orbit coupling, which is left out, may change the gap and this spectrum.", "The onsets share the error of HSE06's gap. In our one test on a magnet of a 4d or 5d metal HSE06's gap was about 2 eV wider than the measured one, and in 44 magnetic insulators of 3d metals it missed by 0.7 eV on average.", "Coordinates of k are in the reciprocal axes of the conventional cell.", "The remaining notes are on the crystal's structure and ground state.", "The ground state's two gaps alone don't show whether spin–orbit coupling has inverted the bands.", "With spin–orbit coupling a gap in r²SCAN is usually too narrow, unless the bands are inverted, so it needn't be nearer the real one than the gap without.", "The magnetic orders were compared without spin–orbit coupling, which is strong on Os, and can change which is lowest.", "r²SCAN can choose the wrong magnetic order, or give one to a crystal that really has none."], "caution": "Some of these results are doubtful; see the notes after them.", "structure": {"cell": {"a": 7.297, "b": 7.845, "c": 10.603}, "sites": [["Cs", "4e", 0, 0.25, 0.6087], ["U", "4a", 0, 0, 0], ["Os", "4c", 0.25, 0.25, 0.25], ["O", "4e", 0, 0.25, 0.2936], ["O", "4e", 0, 0.25, 0.9235], ["O", "16j", 0.2037, 0.0741, 0.1237]], "relaxed_in": "r²SCAN", "starting_structure": "a calculated one from the Alexandria database"}, "values": {"refractive_index_at_long_wavelengths": 2.57, "electronic_permittivity": 6.71, "refractive_index_at_589_nm": 3.74, "refractive_index_at_589_nm_by_polarisation": {"along a": 5.76, "along b": 2.61, "along c": 2.85}, "birefringence_at_long_wavelengths": 0.745, "birefringence_at_589_nm": 3.148, "abbe_number": null, "onset_of_direct_absorption_at_1_per_μm_eV": 1.91, "onset_above_band_gap_eV": 0.26, "onset_of_direct_absorption_at_10_per_μm_eV": 2.09, "direct_absorption_at_589_nm_per_μm": 12, "efficiency_of_an_ideal_solar_cell_0.5_μm_thick_by_direct_absorption_percent": 22.9}, "ground_state": {"method": "r²SCAN", "program": "dft", "energy_above_hull_meV_per_atom": 0, "magnetic_order": "antiferromagnetic"}, "notes_on_the_results": {"notes": ["Every transition is moved up by 1.12 eV, which makes the least direct gap 1.72 eV, as in HSE06. The band gap in HSE06 is 1.66 eV, and without phonons nothing is absorbed between the two.", "The transition across r²SCAN's least direct gap, at the zone-boundary point k = (0.5, 0, 0.5), is forbidden or nearly so: its Kane energy 2|p|²/m is under 0.01 eV. No transition at that point up to 3.0 eV higher has a mean Kane energy of 1 eV.", "Some polarisation reaches 1 per μm at 1.80 eV, and at 1.97 eV all of them do, a spread of 0.17 eV. By axis, it is first reached at 1.94 eV along a, 1.80 eV along b and 1.97 eV along c.", "Up to 9 eV, the mean ε₂, smoothed by 0.1 eV, has peaks of 8.7 at 2.5 eV, 5.2 at 4.5 eV and 3.7 at 7.5 eV.", "Light of 589 nm lies above the direct gap, so the index there is the real part of a complex one, which we haven't tested and which can change fast with the wavelength. The mean index doesn't rise from 656 nm to 486, where it is 3.17 and 3.07, so it has no Abbe number.", "The mean indices, the absorption, its onsets and the efficiency are from n and k averaged over the three principal polarisations, whose permittivities are the eigenvalues of the complex tensor. The electronic permittivity is the mean of those eigenvalues in the static limit, and so needn't be the mean index squared. At 589 nm the three polarisations have indices of 2.61, 2.85 and 5.76, and coefficients 4πk/λ of 3.1, 3.6 and 30 per μm. Where the polarisations differ much, a real film or powder can be far from their mean, depending on its grains' size and orientation.", "Sunlight (AM1.5G) offers 23.9 mA/cm² above the band gap of 1.66 eV, of which a film 500 nm thick on a mirror, with no reflection at its front, absorbs 18.4 by direct transitions. With only the radiative loss of a perfect absorber with that gap, a film's efficiency would be 22.9%. That is as uncertain as the absorption near the edge.", "The shift exceeds the gap that it corrects, so the strength of the absorption near the edge is uncertain. Where that absorption is strong, the index is uncertain too, even at long wavelengths. In a magnet one shift for all transitions is crude, and those within an ion's own shell, which colour many such crystals, are missing. With uranium, spin–orbit coupling could lower the edge by anything from almost nothing to about 1.2 eV, and no value from this spectrum is corrected for that. If p, d or f levels of uranium and Os form a band edge, spin–orbit coupling mixes them, which can brighten a weak or forbidden transition, though not one that parity forbids, and can shrink the spread between polarisations. r²SCAN misplaces the f levels of uranium, so the transitions from or to them are unreliable.", "HSE06 can hold up moments and open a false gap in a compound of a 4d or 5d metal that is really a metal, as many ruthenates and molybdates are.", "The remaining notes are on the crystal's structure and ground state.", "Without a U, the gap in r²SCAN of a compound with moments on an open d shell can be several times too narrow."]}, "run_times": {"this_property": ["HSE06 single point with band energies (18 atoms, 3×3×3 k-mesh, bands at 6 k-points, spin-polarised): 3.3 min on 16 vCPUs (Intel Xeon).", "r²SCAN single point with independent-particle optics, 2 runs (18 atoms, 5×5×5 k-mesh, spin-polarised): 40 s (1 k-point for the optics, 59 empty bands) and 11 min (96 empty bands, k·p interpolation between the k-points) on 16 vCPUs (Intel Xeon).", "Together these used 3.9 vCPU-hours."]}}